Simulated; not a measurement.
{"formula": "ScRh4In3", "space_group": "I4/mmm", "property": "relaxed structure and formation energy", "method": {"name": "r²SCAN", "program": "dft", "known_error": "On alloys and other crystals with few anions or none in our tests, it missed measured formation enthalpies by 0.05 eV per atom and volumes by 1.5% on average. Its competing phases and elements may have used any of our builds. Put on one zero, their energies agreed within 0.13 meV per atom in nine of ten, but about one magnetic run in fifty ended in another state."}, "notes": ["A learned potential took the relaxation's first steps, and DFT finished it. No distortion of lower symmetry was looked for, except any that an order of spins or orbitals brings, so the crystal may be unstable against one.", "The hull is built from a list of measured and predicted phases of these elements, in the same method. Most of those were relaxed by a learned potential and then loosely by DFT, which in a few left the potential's cell as it was.", "In our tests the cohesive energies of 22 transition metals missed by 0.4 eV per atom on average, and a compound carries its elements' errors in proportion.", "The states at the Fermi level are averaged over about 0.1 eV.", "A label such as In1 counts that element's sites, in the structure's order.", "The formation energy is relative to hcp Sc (ferromagnetic in r²SCAN, unlike the real metal; the moments lower that metal by about 40 meV per Sc atom), fcc Rh and tetragonal In.", "Our list of phases has no other structure of this formula, so none was compared."], "structure": {"cell": {"a": 4.53, "c": 12.785}, "sites": [["Sc", "2a", 0, 0, 0], ["Rh", "8g", 0, 0.5, 0.1258], ["In", "2b", 0, 0, 0.5], ["In", "4e", 0, 0, 0.2495]], "relaxed_in": "r²SCAN", "before_relaxation": {"source": "a calculated one from the Alexandria database", "space_group": "I4/mmm", "cell": {"a": 4.565, "c": 12.924}, "sites": [["Sc", "2a", 0, 0, 0], ["Rh", "8g", 0, 0.5, 0.1256], ["In", "2b", 0, 0, 0.5], ["In", "4e", 0, 0, 0.2493]]}}, "values": {"formation_energy_eV_per_atom": -0.727, "energy_above_hull_meV_per_atom": 0, "cohesive_energy_eV_per_atom": 4.85, "band_gap_eV": 0.0, "states_at_fermi_level_per_eV_per_atom": 0.38, "unenhanced_sommerfeld_coefficient_mJ_per_K2_per_mol_of_atoms": 0.91, "density_g_per_cm3": 10.14, "volume_Å3_per_atom": 16.39, "magnetic_order": "none", "dimensions_of_bonding": 3, "is_polar": false, "nearest_neighbours_Å": {"Rh–In": 2.76, "Sc–Rh": 2.78}, "neighbours": {"Sc": "8 Rh at 2.78 Å and 6 In (2 at 3.19 and 4 at 3.20 Å)", "Rh": "6 In (2 at 2.76, 2 at 2.77 and 2 at 2.78 Å), 2 Sc at 2.78 Å and 6 Rh (1 at 3.18, 4 at 3.20 and 1 at 3.22 Å)", "In1": "8 Rh at 2.78 Å, 2 In at 3.20 Å and 4 Sc at 3.20 Å", "In2": "8 Rh (4 at 2.76 and 4 at 2.77 Å), 1 Sc at 3.19 Å and 5 In at 3.20 Å"}, "lowest_mixture_of_other_formulas": [{"formula": "ScRh6In5", "space_group": "Cmmm", "share_of_atoms": 0.75, "formation_energy_eV_per_atom": -0.661, "structure_is_from": "Alexandria"}, {"formula": "ScRh2In", "space_group": "Fm-3m", "share_of_atoms": 0.25, "formation_energy_eV_per_atom": -0.926, "structure_is_from": "the Materials Project"}], "energy_above_that_mixture_meV_per_atom": 0}, "notes_on_the_results": {"notes": ["The relaxed crystal is itself among the listed phases, one from Alexandria.", "No lower state came from starting with parallel spins."]}, "run_times": {"relaxation_and_ground_state": ["The learned potential PET-MAD, first guess at the structure, which DFT may not use (8 atoms): 16 s on 4 vCPUs (AMD EPYC).", "r²SCAN single point, 5 runs (8 atoms): from 5 s (243 k-points, light settings) to 16 s (800 k-points) on 4 vCPUs (AMD EPYC), summing to 51 s.", "r²SCAN relaxation (8 atoms, 256 k-points, 5 steps): 13 s on 4 vCPUs (AMD EPYC).", "r²SCAN single point with band energies (8 atoms, 400 k-points, bands at 153 k-points): 23 s on 4 vCPUs (AMD EPYC).", "Together these used 6.9 vCPU-minutes."]}}